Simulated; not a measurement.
{"formula": "Ca2RhPtN", "space_group": "P4/mmm", "property": "orbital make-up of the electronic states", "method": {"name": "r²SCAN, with Löwdin's projections of the states", "program": "our DFT code", "known_error": "In our tests on 61 crystals, our DFT code and VASP agreed within 0.05 eV on a centre and 1 point on a share nine times in ten, but another choice of orbitals often changes a share by 10 to 60% of itself, and typically moves a centre by 0.1 eV, or by 0.3 for an early metal's d and 0.7 for a metal's p."}, "notes": ["Our DFT code projects the states on free atoms' orbitals, made orthogonal by Löwdin's method, and our own script averages over energy, so counts and shares are approximate.", "A shell's centre is the mean energy of the middle 80% of its filled states, over all its element's atoms, and its marks are the means around their 10% and 90% points. Its count includes its share of the bonds, so a formally empty shell has one too.", "What a shell has below the lowest energy that is counted, as in the 2s bands of N, O and F, is left out, so its count can be short.", "Energies are from the Fermi level, and states are counted down to −12 eV. A shell may have gaps between its marks, so its centre is a mean and needn't be a level. Weight in a distant band can pull a mark far out, and the centre too.", "Densities of states are of both spins, and are converged to about 5%, except beside narrow peaks and in dips. Those at the Fermi level are averaged over about 0.1 eV, so beside a steep edge they take in its tail.", "The rest of the states lies in shells that aren't named, such as most elements' outer s, or in no orbital, as between the atoms. Most metals' empty p shells aren't projected on, so their neighbours' counts and shares take in part of that weight.", "The empty d shell of Ca is projected on for the shares, and not for the counts.", "The d shell of Ca is wide enough to take in part of the neighbours' states, so its weight at the Fermi level can be too high.", "These states are calculated without spin–orbit coupling, which would split Pt 5d."], "structure": {"cell": {"a": 4.958, "c": 3.722}, "sites": [["Ca", "2e", 0, 0.5, 0.5], ["Rh", "1a", 0, 0, 0], ["Pt", "1c", 0.5, 0.5, 0], ["N", "1b", 0, 0, 0.5]], "relaxed_in": "r²SCAN", "starting_structure": "a calculated one from the Alexandria database"}, "values": {"filled_shells": {"Rh 4d": {"electrons_per_atom": 8.0, "centre_eV": -2.68, "lower_mark_eV": -5.7, "upper_mark_eV": -0.9}, "Pt 5d": {"electrons_per_atom": 9.5, "centre_eV": -1.99, "lower_mark_eV": -2.7, "upper_mark_eV": -1.1}, "N 2p": {"electrons_per_atom": 4.3, "centre_eV": -4.54, "lower_mark_eV": -6.7, "upper_mark_eV": -1.5}}, "states_at_the_fermi_level_per_eV_per_atom": 0.42, "mean_states_per_eV_per_atom_in_ranges_from_the_fermi_level": {"−1.5 to 0 eV": 0.6, "−0.3 to 0 eV": 0.49, "0 to 0.3 eV": 0.3, "0 to 1.5 eV": 0.35}, "shares_at_the_fermi_level_percent": {"Rh 4d": 35, "Pt 5d": 19, "Ca 3d": 16, "N 2p": 15, "the rest": 15}, "states_at_the_fermi_level_per_eV_per_atom_of_its_element": {"Ca 3d": 0.17, "Rh 4d": 0.74, "Pt 5d": 0.41, "N 2p": 0.32}}, "ground_state": {"method": "r²SCAN", "program": "our DFT code", "energy_above_hull_meV_per_atom": 86, "magnetic_order": "none"}, "notes_on_the_results": {"notes": ["Within 1.5 eV of the Fermi level the density of states, per eV and atom and averaged over about 0.1 eV, is highest (1.32) at the lower end of that range. Within 1.5 eV of the Fermi level it is lowest (0.26) at +0.30 eV."]}, "run_times": {"this_property": ["Our DFT code, r²SCAN single point with density of states, 2 runs (5 atoms, 490 k-points, 3,042-point k-mesh for the density of states): 22 s each on 4 vCPUs (AMD EPYC).", "Of these, the runs added for the analysis of the shells (methods run: r²SCAN) used 88 vCPU-seconds.", "Of these, the runs added for the analysis of the Fermi level (methods run: r²SCAN) used 88 vCPU-seconds.", "A calculation may also rest on runs that weren't added for it."]}}